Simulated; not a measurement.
{"formula": "TiTa6C3S6", "space_group": "C2/m", "property": "Bader charges", "method": {"name": "r²SCAN, with Bader's analysis of the density", "program": "our DFT code", "known_error": "In our tests on over 100 crystals, our DFT code's and VASP's mean charges of an element differed by 0.01 e in the median, and by about 0.3 e at most, in perchlorates, where our DFT code's match a calculation with all the electrons."}, "notes": ["A Bader charge is not an oxidation state: in a salt it's usually smaller, and in an alloy it also counts how the atoms share the space.", "Our own script averages the atoms' charges, and gives any maximum of the density on a bond between two like atoms of a non-metal or metalloid to those atoms.", "Electrons between the atoms, as in an electride, count as an atom's unless the density has a maximum there.", "The values leave out spin–orbit coupling.", "The remaining notes are on the crystal's structure and ground state.", "r²SCAN can give a metal moments that are too large, or that the real one lacks, and can choose the wrong order."], "caution": "The crystal's structure or ground state is in some doubt; see the notes after the results.", "structure": {"cell": {"a": 5.739, "b": 9.934, "c": 8.924, "beta": 102.4}, "sites": [["Ti", "2a", 0, 0, 0], ["Ta", "4i", 0.1237, 0, 0.3729], ["Ta", "8j", 0.1234, 0.3336, 0.3696], ["C", "2d", 0, 0.5, 0.5], ["C", "4h", 0, 0.1684, 0.5], ["S", "4i", 0.2737, 0, 0.8202], ["S", "8j", 0.2269, 0.1667, 0.1809]], "relaxed_in": "r²SCAN", "starting_structure": "a calculated one from the Materials Project"}, "values": {"mean_charges_e": {"Ti": 1.59, "Ta": 1.85, "C": -2.05, "S": -1.09}, "mean_basin_volumes_Å3": {"Ti": 10.3, "Ta": 11.6, "C": 11.8, "S": 22.2}}, "ground_state": {"method": "r²SCAN", "program": "our DFT code", "energy_above_hull_meV_per_atom": 17, "magnetic_order": "ferromagnetic", "kind_of_order_is_decided_in_this_method": false}, "notes_on_the_results": {"notes": ["The remaining notes are on the crystal's structure and ground state.", "The magnetic order is undecided, since the lowest states are too close to rank with confidence."]}, "run_times": {"this_property": ["Our DFT code, r²SCAN single point with Bader charges (16 atoms, 450 k-points, spin-polarised): 2.2 min on 16 vCPUs (AMD EPYC)."]}}